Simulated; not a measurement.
{"material": "amorphous SiO₂/largely crystalline HfO₂ with an oxide layer of 75% Ga and 25% Tl", "family": "dipole layers between amorphous silica and largely crystalline hafnia", "design": {"dopant": "Tl", "codopant": "Ga", "share": 75}, "added_cations_1e14_per_cm2": {"Ga": 5.44, "Tl": 1.81}, "method": "Learned potentials made this structure. NEP89 quenched the two films, and PET-MAD relaxed them, and then, with every mass set to 25 u, melted the middle of the stack at 5000 K, held it at 3200 K for 4.5 ps, cooled it to 1400 K in 9 ps and then to 100 K, and relaxed it. r²SCAN at 500 eV (PAW, Γ point, dipole correction) then relaxed it for up to 12 steps, towards 0.12 eV/Å. Atoms tagged 0 stayed where the potentials put them, and those tagged 2 moved as one body. The undoped stacks' and crystalline oxides' values were calculated beforehand in the DFT code, with the same PAW files. A threshold shift is the vacuum step of a blank, which is the same stack with a layer of HfO₂, less this stack's.", "check_against_measurements": "This method missed its check: for six elements, differences between mean shifts were 0.32 V off, where 0.25 was allowed and predicting no change gives 0.44. That supports a large change's direction, and not its size. The other quantities are unchecked. No measured shift was compared for Ga. No measured shift was compared for Tl.", "limits": "There is no silicon channel, gate metal or fixed charge, and the layer was put at the interface by hand. The potentials have no explicit long-range electrostatics. PET-MAD's energies favour large dipoles more than r²SCAN's do, so it probably exaggerates differences between layers. The slab's free faces can set its gap. The melt's height is fixed by an assumed volume for each oxide, which the added thickness mostly repeats.", "note": "This is one small glass. Its step scatters from glass to glass by 0.6 to 1.2 V, depending on the layer, so only the mean of many is a prediction. A state's shares are as the DFT code divides it among the atoms, and another division would give other shares.", "zero_of_the_shifts": "The blank only adds HfO₂ to HfO₂, which should shift nothing, yet its vacuum step lies 0.26 ± 0.05 V from that of the stack with no layer, for an unknown cause. So the zero of these shifts is unsure by about that much, and those from the blank were mostly more negative than the measured ones.", "threshold_shift_of_all_cells_V": {"mean": -0.435, "standard_error": 0.077, "cells": 125, "mean_from_the_stack_with_no_layer": -0.174}, "r2SCAN": {"vacuum_step_hafnia_less_silica_eV": -0.703, "slab_gap_eV": 4.277, "highest_filled_state_shares": {"O": 0.96, "Si": 0.0, "Hf": 0.04, "Ga": 0.0, "Tl": 0.0}, "lowest_empty_state_shares": {"O": 0.52, "Si": 0.03, "Hf": 0.11, "Ga": 0.19, "Tl": 0.14}, "threshold_shift_V": -0.685, "largest_force_left_eV_per_angstrom": 0.052, "dopants": {"Ga": {"effective_coordination_number": 4.18, "oxygen_bond_angstrom": 1.876, "share_of_its_oxygens_on_Si": 0.38, "share_of_its_oxygens_on_Hf": 0.62}, "Tl": {"effective_coordination_number": 5.89, "oxygen_bond_angstrom": 2.984, "share_of_its_oxygens_on_Si": 0.62, "share_of_its_oxygens_on_Hf": 0.46}}, "Si_O_Si_bridges": 43, "oxygens_on_one_Si": 10, "O_O_bonds": 0}, "structure_from_the_learned_potentials": {"cell_angstrom": [10.5, 10.5, 29.0], "elements": "O O O Si O O Si Si O O O O O O Si O O Si Si O O O Si O O Si Si Si Si O O O Si Si O O O O O O O O O Si O Si O O O O O O Si Si Si O Si O Si O Si O O Si O Si Si O O O O O O O Hf O O O Hf O O O Hf O O O O Hf Hf Hf O Hf Hf Hf O Hf Hf O Hf O Hf Hf O O O Hf Hf O O O O O Hf O O O Hf O O O Hf Hf O Hf O Hf Hf O O O O O O O O O Hf O O O O O O O O Ga O Tl O Ga O O O Ga O Ga O Ga O Tl O Ga", "tags": "001010111011001110000110000011110101011110001100110011000111111100001100212122211211121222112121112111212212211112122212222121111112221122221212111111111111111111", "positions_angstrom": [[1.993, 1.491, 8.986], [4.124, 2.274, 7.589], [2.414, 9.423, 11.969], [9.264, 4.665, 6.064], [9.08, 0.45, 10.938], [5.684, 2.677, 5.557], [6.21, 10.197, 8.951], [3.928, 3.853, 11.266], [8.866, 2.737, 9.47], [8.797, 4.752, 7.619], [7.62, 9.081, 12.168], [0.962, 5.796, 9.918], [2.145, 7.383, 8.049], [10.11, 0.345, 8.741], [6.824, 5.212, 11.31], [10.298, 9.118, 12.378], [3.647, 3.612, 9.702], [0.971, 0.713, 7.978], [4.201, 2.12, 5.983], [4.209, 0.537, 5.621], [8.827, 8.846, 6.074], [2.241, 0.872, 15.96], [8.698, 1.096, 9.516], [0.707, 1.694, 6.695], [6.186, 9.282, 6.054], [2.077, 8.446, 6.816], [9.853, 7.606, 6.384], [4.667, 9.713, 6.442], [4.668, 1.829, 13.224], [4.974, 8.726, 12.377], [9.692, 6.133, 14.315], [7.167, 4.745, 9.744], [0.854, 7.152, 9.013], [9.385, 4.879, 13.352], [7.365, 2.613, 7.688], [5.373, 4.513, 11.599], [4.688, 10.034, 8.03], [6.918, 0.978, 9.694], [2.684, 4.768, 11.786], [0.823, 8.382, 10.084], [3.876, 2.364, 11.909], [10.065, 7.369, 8.01], [2.804, 2.816, 5.41], [7.881, 3.848, 8.606], [3.912, 0.398, 13.649], [8.913, 10.109, 16.262], [1.689, 9.894, 7.421], [1.978, 3.761, 7.687], [1.434, 7.012, 12.22], [6.567, 6.812, 11.338], [3.549, 8.567, 6.141], [7.71, 10.076, 8.077], [3.63, 9.351, 13.044], [1.287, 5.558, 11.517], [2.926, 2.761, 8.556], [8.186, 3.61, 5.391], [1.425, 3.113, 6.302], [6.047, 8.988, 10.002], [8.949, 10.014, 12.225], [8.956, 0.534, 13.472], [6.308, 8.399, 11.498], [9.707, 1.133, 16.18], [5.188, 4.916, 16.191], [1.104, 8.502, 11.668], [9.304, 6.249, 5.648], [7.235, 2.443, 6.066], [7.643, 9.903, 6.467], [7.726, 0.898, 5.775], [7.988, 4.854, 12.418], [0.088, 4.742, 12.225], [0.268, 4.088, 5.731], [0.856, 7.983, 5.832], [8.23, 4.81, 23.556], [6.756, 1.463, 19.754], [1.686, 3.057, 23.18], [6.298, 10.092, 18.216], [8.228, 1.31, 23.552], [0.214, 10.058, 21.795], [9.601, 8.307, 22.081], [1.586, 1.293, 19.312], [9.756, 8.763, 15.835], [0.212, 3.059, 21.793], [2.525, 6.451, 19.526], [8.945, 9.849, 17.88], [9.345, 4.85, 19.833], [2.937, 10.065, 21.597], [6.46, 3.044, 17.799], [1.686, 10.058, 23.182], [1.687, 6.556, 23.176], [6.937, 6.557, 23.184], [5.087, 1.199, 16.234], [2.524, 9.964, 19.517], [4.352, 8.31, 22.079], [5.263, 8.338, 18.4], [2.981, 8.31, 23.548], [7.851, 10.189, 19.554], [7.926, 6.574, 19.377], [8.954, 6.848, 17.552], [6.933, 3.057, 23.181], [7.187, 6.917, 14.924], [8.023, 3.07, 19.4], [2.642, 3.042, 19.495], [0.538, 1.309, 23.608], [6.827, 4.812, 19.654], [2.981, 4.807, 23.547], [9.6, 1.308, 22.081], [5.273, 1.354, 18.34], [5.789, 8.311, 23.609], [5.462, 3.057, 21.791], [4.004, 8.372, 19.971], [9.224, 1.373, 19.872], [1.276, 3.272, 17.685], [3.838, 10.136, 15.853], [2.939, 6.559, 21.593], [6.372, 6.596, 17.889], [5.465, 6.559, 21.794], [4.348, 1.307, 22.081], [0.54, 4.81, 23.606], [3.877, 6.471, 18.088], [8.188, 10.058, 21.598], [6.936, 10.058, 23.181], [9.598, 4.808, 22.081], [8.231, 8.308, 23.554], [5.249, 4.804, 18.351], [0.54, 8.305, 23.607], [0.946, 1.277, 17.321], [10.475, 8.183, 18.206], [6.169, 1.34, 12.944], [3.989, 3.102, 18.018], [1.519, 4.695, 19.821], [4.046, 4.77, 19.997], [8.187, 6.558, 21.598], [0.215, 6.557, 21.787], [5.788, 4.808, 23.606], [6.839, 8.254, 19.76], [4.968, 8.339, 16.345], [4.352, 4.808, 22.077], [5.786, 1.307, 23.607], [2.934, 3.053, 21.594], [2.979, 1.309, 23.557], [4.024, 1.276, 19.96], [8.184, 3.061, 21.597], [9.36, 8.216, 19.886], [5.467, 10.059, 21.788], [9.639, 3.553, 14.311], [5.574, 3.057, 15.81], [1.13, 9.812, 17.85], [0.83, 1.752, 13.277], [1.485, 8.208, 19.691], [7.362, 1.017, 14.243], [9.147, 3.621, 17.6], [7.486, 10.271, 15.582], [7.287, 2.639, 15.189], [0.157, 4.662, 18.437], [3.799, 10.047, 17.937], [8.915, 2.99, 15.907], [4.47, 2.981, 14.326], [5.818, 6.712, 15.994], [0.964, 6.345, 17.979], [2.507, 5.116, 15.642], [3.209, 8.738, 14.454], [8.83, 7.122, 15.6]]}, "structure_after_r2SCAN": {"cell_angstrom": [10.5, 10.5, 29.0], "elements": "O O O Si O O Si Si O O O O O O Si O O Si Si O O O Si O O Si Si Si Si O O O Si Si O O O O O O O O O Si O Si O O O O O O Si Si Si O Si O Si O Si O O Si O Si Si O O O O O O O Hf O O O Hf O O O Hf O O O O Hf Hf Hf O Hf Hf Hf O Hf Hf O Hf O Hf Hf O O O Hf Hf O O O O O Hf O O O Hf O O O Hf Hf O Hf O Hf Hf O O O O O O O O O Hf O O O O O O O O Ga O Tl O Ga O O O Ga O Ga O Ga O Tl O Ga", "tags": "001010111011001110000110000011110101011110001100110011000111111100001100212122211211121222112121112111212212211112122212222121111112221122221212111111111111111111", "positions_angstrom": [[1.993, 1.491, 8.986], [4.124, 2.274, 7.589], [2.399, 9.37, 11.753], [9.264, 4.665, 6.064], [9.078, 0.471, 10.952], [5.684, 2.677, 5.557], [6.213, 10.194, 8.948], [3.817, 3.842, 11.24], [8.865, 2.742, 9.473], [8.797, 4.752, 7.619], [7.616, 9.009, 12.088], [0.917, 5.792, 9.917], [2.145, 7.383, 8.049], [10.11, 0.345, 8.741], [6.713, 5.159, 11.268], [10.288, 9.17, 12.395], [3.612, 3.683, 9.659], [0.971, 0.713, 7.978], [4.201, 2.12, 5.983], [4.209, 0.537, 5.621], [8.827, 8.846, 6.074], [1.782, 0.679, 15.706], [8.697, 1.098, 9.521], [0.707, 1.694, 6.695], [6.186, 9.282, 6.054], [2.077, 8.446, 6.816], [9.853, 7.606, 6.384], [4.667, 9.713, 6.442], [4.486, 1.745, 13.068], [4.947, 8.691, 12.312], [9.386, 6.062, 14.304], [7.088, 4.71, 9.708], [0.854, 7.152, 9.013], [9.212, 4.802, 13.322], [7.365, 2.613, 7.688], [5.265, 4.48, 11.586], [4.688, 10.034, 8.03], [6.916, 0.97, 9.695], [2.572, 4.741, 11.783], [0.713, 8.371, 10.064], [3.703, 2.308, 11.763], [10.065, 7.369, 8.01], [2.804, 2.816, 5.41], [7.881, 3.848, 8.606], [3.755, 0.314, 13.514], [8.416, 9.984, 16.162], [1.689, 9.894, 7.421], [1.978, 3.761, 7.687], [1.317, 7.005, 12.218], [6.503, 6.762, 11.285], [3.549, 8.567, 6.141], [7.71, 10.076, 8.077], [3.55, 9.277, 12.888], [1.182, 5.545, 11.527], [2.926, 2.761, 8.556], [8.186, 3.61, 5.391], [1.425, 3.113, 6.302], [6.049, 8.951, 9.952], [8.898, 9.999, 12.212], [8.779, 0.486, 13.474], [6.281, 8.35, 11.445], [9.225, 1.0, 16.141], [4.705, 4.79, 16.079], [1.037, 8.495, 11.635], [9.304, 6.249, 5.648], [7.235, 2.443, 6.066], [7.643, 9.903, 6.467], [7.726, 0.898, 5.775], [7.866, 4.756, 12.35], [-0.021, 4.738, 12.253], [0.268, 4.088, 5.731], [0.856, 7.983, 5.832], [7.571, 4.672, 23.434], [6.142, 1.353, 19.629], [1.027, 2.92, 23.058], [5.702, 9.963, 18.108], [7.569, 1.173, 23.429], [-0.444, 9.921, 21.672], [8.942, 8.17, 21.959], [1.011, 1.17, 19.131], [9.275, 8.635, 15.773], [-0.446, 2.922, 21.67], [1.915, 6.324, 19.398], [8.336, 9.7, 17.767], [8.731, 4.726, 19.725], [2.278, 9.928, 21.474], [5.895, 2.917, 17.651], [1.028, 9.921, 23.06], [1.028, 6.419, 23.053], [6.278, 6.42, 23.061], [4.616, 1.095, 16.134], [1.933, 9.832, 19.375], [3.694, 8.172, 21.956], [4.682, 8.203, 18.293], [2.322, 8.173, 23.426], [7.241, 10.061, 19.433], [7.323, 6.439, 19.274], [8.373, 6.73, 17.453], [6.274, 2.92, 23.058], [6.745, 6.724, 14.814], [7.426, 2.942, 19.279], [2.029, 2.921, 19.372], [-0.121, 1.172, 23.486], [6.206, 4.663, 19.538], [2.322, 4.67, 23.424], [8.942, 1.171, 21.958], [4.679, 1.228, 18.232], [5.131, 8.174, 23.486], [4.804, 2.92, 21.668], [3.374, 8.225, 19.834], [8.602, 1.238, 19.761], [0.698, 3.144, 17.498], [3.445, 10.02, 15.697], [2.28, 6.422, 21.47], [5.794, 6.456, 17.8], [4.806, 6.422, 21.671], [3.689, 1.17, 21.958], [-0.119, 4.673, 23.484], [3.264, 6.332, 17.933], [7.53, 9.921, 21.475], [6.277, 9.921, 23.058], [8.94, 4.671, 21.959], [7.572, 8.171, 23.432], [4.65, 4.672, 18.229], [-0.119, 8.168, 23.484], [0.527, 1.133, 17.111], [9.88, 8.075, 18.098], [5.98, 1.275, 12.728], [3.401, 2.964, 17.918], [0.892, 4.559, 19.686], [3.415, 4.659, 19.865], [7.528, 6.421, 21.476], [-0.444, 6.42, 21.664], [5.13, 4.671, 23.483], [6.219, 8.118, 19.656], [4.514, 8.195, 16.234], [3.693, 4.67, 21.954], [5.128, 1.17, 23.484], [2.275, 2.916, 21.471], [2.32, 1.172, 23.434], [3.402, 1.116, 19.838], [7.526, 2.924, 21.474], [8.74, 8.086, 19.772], [4.808, 9.922, 21.665], [9.41, 3.469, 14.278], [5.225, 2.94, 15.723], [0.552, 9.691, 17.711], [0.739, 1.726, 13.224], [0.872, 8.083, 19.565], [7.106, 0.945, 14.079], [8.573, 3.551, 17.496], [7.042, 10.15, 15.379], [6.948, 2.528, 15.077], [-0.442, 4.531, 18.304], [3.219, 9.912, 17.776], [8.562, 2.884, 15.806], [4.251, 2.874, 14.168], [5.36, 6.565, 15.887], [0.373, 6.218, 17.85], [1.966, 5.309, 15.641], [2.987, 8.632, 14.227], [8.366, 6.986, 15.515]]}, "run_times": ["melt and quench of 2 cells with the learned potential PET-MAD, 64 runs (162 atoms): 3,101 to 7,456 s each on 4 vCPUs (AMD EPYC, Intel Xeon).", "r²SCAN relaxation, 126 runs (162 atoms): 112 to 1,014 s each on 16 vCPUs (AMD EPYC, Intel Xeon).", "HSE06 single point, 4 runs (162 atoms): 435 to 557 s each on 16 vCPUs (AMD EPYC)."]}